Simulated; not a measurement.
{"formula": "Y2Ru5SnB2", "space_group": "P4/mbm", "property": "electric field gradients and quadrupole couplings", "method": {"name": "r²SCAN", "program": "dft", "known_error": "In our tests on 74 crystals, 83 quadrupole couplings of various elements lay typically 10% from the measured ones, and within 25% four times in five, though small ones can be far off."}, "notes": ["The gradients are for atoms at rest. Vzz is the tensor's principal value of largest size. A coupling is the size of eQVzz/h, for the isotope's tabulated quadrupole moment Q (Stone, IAEA, INDC(NDS)-0833, 2021). A site's number counts its element's sites in the structure's order.", "Spin–orbit coupling is left out, which can move the gradients at and beside Sn. In our tests it moved some heavy elements' by next to nothing, and Bi's in Bi₂Se₃ by over half."], "caution": "Some of these results are doubtful; see the notes after them.", "structure": {"cell": {"a": 9.682, "c": 3.126}, "sites": [["Y", "4g", 0.1762, 0.6762, 0], ["Ru", "2c", 0, 0.5, 0.5], ["Ru", "8j", 0.07, 0.2239, 0.5], ["Sn", "2a", 0, 0, 0], ["B", "4g", 0.3795, 0.8795, 0]], "relaxed_in": "r²SCAN", "starting_structure": "a calculated one from the Alexandria database"}, "values": {"sites": {"Y": {"Vzz_1e21_V_per_m2": 10.0, "asymmetry": 0.61}, "Ru1": {"Vzz_1e21_V_per_m2": -7.15, "asymmetry": 0.91, "isotope": "101Ru", "quadrupole_coupling_size_MHz": 79.5, "highest_NQR_line_MHz": 21.3}, "Ru2": {"Vzz_1e21_V_per_m2": 2.9, "asymmetry": 0.45, "isotope": "101Ru", "quadrupole_coupling_size_MHz": 32.3, "highest_NQR_line_MHz": 9.33}, "Sn": {"Vzz_1e21_V_per_m2": 12.5, "asymmetry": 0.0}, "B": {"Vzz_1e21_V_per_m2": -0.14, "asymmetry": 0.86, "Vzz_axis": "at right angles to c", "isotope": "11B", "quadrupole_coupling_size_MHz": 0.135, "highest_NQR_line_MHz": 0.075}}}, "ground_state": {"method": "r²SCAN", "program": "dft", "energy_above_hull_meV_per_atom": 4, "magnetic_order": "none"}, "notes_on_the_results": {"notes": ["By Löwdin's projections, B's p orbital along the axis of Vzz holds 0.87 electrons, and the two across it 0.83 each on average. These counts move charge from anions to cations, so they compare only between sites with like neighbours, and to about 0.03 electron. In our tests an imbalance of under 0.2 electron followed the gradient poorly.", "At Y, Ru1, Ru2 and Sn, a coarser mesh of k-points may change the gradient by up to a quarter, or by 0.04 × 10²¹ V/m² where it is small.", "Where the asymmetry is near 1, Vzz's sign and axis say little."]}, "run_times": {"this_property": ["r²SCAN single point with electric field gradients, 2 runs (20 atoms): 22 s (640 k-points) and 24 s (288 k-points) on 16 vCPUs (Intel Xeon).", "r²SCAN single point (20 atoms, 288 k-points): 28 s on 16 vCPUs (Intel Xeon).", "Together these used 20 vCPU-minutes."]}}